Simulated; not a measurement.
{"fragment": "CH3CHI", "formula": "C2H4I", "covered_by": "Br*, 6 in the cell, or 5.3 a nm²", "face": "Mo(110)", "about": "Part of a network of reactions for the thermal atomic layer deposition of Mo on itself. The slab was cut from the crystal at rev-vdW-DF2's lattice (a = 3.149 Å), and is 6.7 Å thick, with its lowest 50% of atoms held. In rev-vdW-DF2's tests of this slab with Cl, CO and an adatom, a finer k-mesh than the energies' moved an energy of adsorption by up to 0.03 eV (1.5%), a wider cell (where the site was the same) by 0.02 eV (0.8%), and more held layers by 0.02 eV (0.9%), where the percentages are of those energies' mean size. ", "method": "Plane-wave PAW DFT in our DFT code. rev-vdW-DF2 made the structures and vibrations, from starts that learned potentials proposed, and r²SCAN+rVV10, optB88-vdW and RPBE are single points on those structures. optB88-vdW is close kin to rev-vdW-DF2, so their agreement shows little. RPBE has no dispersion, so it binds large fragments too weakly, to the slab and to each other. A star marks what is adsorbed. Energies are electronic, with no zero-point energy unless they say so. PET-MAD ran with D3 dispersion. The slab is Mo64, with its lowest 32 atoms held, in a cell of 1.12 nm² by 27.5 Å, with a dipole correction. Its k-mesh is 2×2 shifted for structures and 3×3 for energies, which are extrapolated from a Gaussian smearing of 0.2 eV. Each energy had a search for lower electronic states. rev-vdW-DF2's also tested for a magnet, and the other methods have spin only where it found one. In a bond or a structure the slab's atoms are marked (s) and the layer's (l), and z is from the slab's highest atom under the layer alone. Atoms count as bonded within 1.22 times the sum of their covalent radii plus 0.1 Å, and hollows of different stacking aren't told apart. Wavenumbers are with the slab held still, so by the reduced mass the stretch of a bond to one of its atoms is too low, by up to about half where that atom is much the lighter. The layer is held still too, so the stretch of a heavy atom's bond to one of its light atoms can be several times too low. The layer's copies are spectators, and whatever the equation names is added to them. Every structure has that same count, which stay whole on the slab but are arranged anew, and its energy is taken against the layer alone, as its own search arranged it, which needn't be the lowest way. What is added can squeeze the spectators into the rest of a small cell, which can cost more than on a wide face at this coverage. Only a metal atom that is added, bare or in a complex, may bond to spectators, and not if one of its ligands is their like. Any other bond to one counts as another species, and so as another step. Whether such a layer would form, or last at a process's temperature, isn't tested here.", "the_layer_alone_in_rev-vdW-DF2": {"copies_by_their_bonds": {"Br to 3 Mo": 6}}, "known_errors": ["Against 9 binding energies of H, O and small molecules on Ru, Rh and Ir, derived from measurements, the mean absolute error was 0.33 eV (29% of the mean size) in rev-vdW-DF2, 0.49 (43%) in r²SCAN+rVV10, 0.33 (29%) in optB88-vdW and 0.29 (25%) in RPBE. In rev-vdW-DF2, all of them were too strong. RPBE's error is mostly that of NH₃ and two alkanes, which it binds too weakly or not at all. In rev-vdW-DF2, 7 differences between them of over 0.2 eV (0.61 on average) were 25% off, and 100% had the right sign. So rev-vdW-DF2 missed our pass mark (0.2 eV and 25%, with differences under 50% off and 85% right in sign). Trends between faces are barely tested. No measured case had a halogen, a precursor or a large ligand, or was on Mo or a compound.", "That check is of clean faces. Among spectators only two values were checked, water's binding among O on Ru and CO's barrier to burning among O on Rh (with 0.44 of a layer, against the measured 0.5), and the mean absolute error was 0.18 eV (20% of the mean size) in rev-vdW-DF2, 0.33 (37%) in r²SCAN+rVV10, 0.18 (21%) in optB88-vdW and 0.27 (30%) in RPBE. These are too few for a pass.", "A lower arrangement may exist. A fragment that is no step's reactant has seldom had such a start.", "Of 161 random states and tops on covered faces, a search twice as long from another seed found one lower by over 0.1 eV for 29 (18%), by 1.12 eV at most, and only a higher one for 25. It found one for 1 of the 2 that had none.", "In 14 random cases with no spin in the narrower cells, VASP's r²SCAN+rVV10 gave the saddles' heights over their two ends within 0.008 eV of this program's on average (1.0% of their mean size), and 0.04 eV at worst."], "search": "The learned potential PET-MAD relaxed 56 starts, and then 32 changes to the lowest. Some were set aside, as it broke up (39 starts). Another learned potential relaxed the lowest again. DFT relaxed 5 of the proposed structures.", "reaction": "2 CH4(g) + HI(g) → CH3CHI* + 2.5 H2(g)", "its_energy_eV": {"covered": {"rev-vdW-DF2": 3.09, "r²SCAN+rVV10": 3.28, "optB88-vdW": 2.97, "RPBE": 3.94, "range": "0.97 eV, 29% of their mean size (0.31 eV without RPBE)", "signs": "agree"}}, "in_rev-vdW-DF2": {"bonded": "it lies clear of the slab", "bonds_to_the_slab_Å": "none, and the nearest contact is 4.17 Å", "own_bonds_Å": {"C1–H2": 1.1, "C1–H3": 1.11, "C1–H4": 1.1, "C1–C5": 1.49, "C5–H6": 1.09, "C5–I7": 2.08}, "bader_charge_e": 0.03, "bader_charges_e": {"C1": 0.04, "H2": 0.02, "H3": 0.02, "H4": 0.02, "C5": -0.25, "H6": 0.06, "I7": 0.12}, "work_function_eV": {"the_layer_alone": 4.43, "with_it": 4.17}, "moment_of_the_cell_μB": 0.36, "wavenumbers_cm-1": "12 26 46 59 107 187 226 280 511 728 952 970 1076 1210 1345 1407 1416 2889 2950 3008 3066", "to_the_nearest_spectators_Å": ["C5–Br(l) 2.55", "H4–Br(l) 2.91", "I7–Br(l) 3.73"], "structure_Å": "C1 0.00 0.00 4.65; H2 -0.66 0.84 4.37; H3 0.29 0.14 5.71; H4 0.92 0.07 4.05; C5 -0.70 -1.29 4.44; H6 -1.69 -1.44 4.89; I7 0.42 -3.04 4.51; Br(l) -1.70 -1.22 2.09; Br(l) 1.58 2.07 2.05; Br(l) 1.65 -5.55 2.04"}, "notes": ["On the clean face it relaxed to CH3CH* + I*."], "doubts": ["Some of these results are doubtful; see the notes after them."], "notes_on_the_results": {"doubts": ["In rev-vdW-DF2 3 of 5 starts of CH3CHI* didn't stay as they were. The lowest of those became CH3CH* + I*, 3.24 eV below the given state, which may be short-lived."]}, "run_times": ["a search for a fragment's layers with the learned potential PET-MAD (78 atoms): 1,186 s on 16 vCPUs (AMD EPYC).", "anneals by molecular dynamics, and relaxations with a learned potential, and not DFT (70 atoms): 137 s on one shared H100.", "relaxations with a learned potential, and not DFT, 2 runs (70 to 77 atoms): 1 to 2 s each on one shared H100.", "rev-vdW-DF2 relaxation of a slab in our DFT code, 9 runs (70 to 77 atoms): 35 to 1,241 s each on 16 vCPUs (AMD EPYC, Intel Xeon).", "rev-vdW-DF2 single point on a slab in our DFT code, with a search for lower electronic states, 4 runs (70 to 77 atoms): 36 to 566 s each on 16 vCPUs (AMD EPYC, Intel Xeon).", "a search for a fragment's poses with the learned potential PET-MAD (71 atoms): 252 s on 16 vCPUs (AMD EPYC).", "a search for a fragment's poses among spectators with the learned potential PET-MAD (77 atoms): 411 s on 16 vCPUs (Intel Xeon).", "r²SCAN+rVV10 single point on a slab in our DFT code, with a search for lower electronic states, 2 runs (70 to 77 atoms): 365 to 422 s each on 16 vCPUs (AMD EPYC, Intel Xeon).", "optB88-vdW single point on a slab in our DFT code, with a search for lower electronic states, 2 runs (70 to 77 atoms): 40 to 422 s each on 16 vCPUs (AMD EPYC).", "RPBE single point on a slab in our DFT code, with a search for lower electronic states, 2 runs (70 to 77 atoms): 38 to 386 s each on 16 vCPUs (AMD EPYC, Intel Xeon).", "rev-vdW-DF2 force constants of an adsorbate by finite differences in our DFT code, 2 runs (77 atoms): 303 to 621 s each on 16 vCPUs (AMD EPYC, Intel Xeon)."]}